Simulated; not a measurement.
{"formula": "MoS2", "space_group": "P6_3/mmc", "property": "a calculation that gave no result", "of": {"calculation": "the study of a defect in HSE06", "settings": {"put": "Re", "on": "Mo", "light": true}}, "method": {"name": "the study of a defect in HSE06, for the crystal as relaxed in r²SCAN+rVV10", "program": "VASP 6.6.1"}, "caution": "The crystal's structure or ground state is in some doubt; see the notes after the results.", "structure": {"cell": {"a": 3.176, "c": 12.514}, "sites": [["Mo", "2b", 0, 0, 0.25], ["S", "4f", "1/3", "2/3", 0.1258]], "relaxed_in": "r²SCAN+rVV10", "starting_structure": "a calculated one from the Materials Project"}, "ground_state": {"method": "r²SCAN+rVV10", "program": "our DFT code", "energy_above_hull_meV_per_atom": 5, "magnetic_order": "none"}, "notes_on_the_results": {"notes": ["Not enough of the hybrid's runs finished soundly to give an energy.", "The remaining notes are on the crystal's structure and ground state.", "The crystal lies 5 meV per atom above another structure of this formula, a measured one (COD 1531960) in space group P6_3/mmc too but with its atoms arranged differently.", "At its size, the gap in r²SCAN+rVV10 is typically 20 to 40% too narrow, by our tests, and can be under half the real one."]}, "run_times": {"this_calculation": ["Our DFT code, r²SCAN single point, 2 runs (6 atoms): 3 s (98 k-points) and 3 s (432 k-points) on 4 vCPUs.", "Our DFT code, r²SCAN single point with band energies, 4 runs (6 atoms): from 3 s (98 k-points, bands at 6 k-points) to 6 s (243 k-points, bands at 4 k-points) on 4 vCPUs, summing to 18 s.", "Our DFT code, HSE06 single point with band energies (6 atoms, 243 k-points, bands at 3 k-points): 27 s on 16 vCPUs (AMD EPYC).", "Our DFT code, r²SCAN DFPT Γ-point phonons, permittivity and Born charges with their ground state (6 atoms, 243 k-points, 243-point k-mesh for the density and further k-points of its own for the field's response): 13 s on 16 vCPUs (AMD EPYC).", "pydefect, finite-size charge corrections, 25 runs: 1 to 8 s each on 4 vCPUs, summing to 88 s."]}}